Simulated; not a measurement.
{"formula": "Cs3Na(O2)4", "space_group": "I-42m", "property": "refractive index and optical absorption", "method": {"name": "r²SCAN by independent particles, moved to HSE06's gap, without excitons, local fields, phonons or spin–orbit coupling", "program": "dft", "known_error": "We have no test on magnets, and in our tests on 54 other crystals with direct gaps over 1.2 eV, it missed the refractive index measured below the gap by 3% on average."}, "notes": ["The onsets share the error of HSE06's gap. We have no test on such magnets, and in our tests on 44 magnetic insulators of 3d metals HSE06 missed the measured gap by 0.7 eV on average.", "Coordinates of k are in the reciprocal axes of the conventional cell.", "The remaining notes are on the crystal's structure and ground state.", "Where the moments lie on non-metals, the gap in r²SCAN can be far narrower than a hybrid functional's.", "r²SCAN can choose the wrong magnetic order, or give one to a crystal that really has none."], "caution": "Some of these results are doubtful; see the notes after them.", "structure": {"cell": {"a": 7.87, "c": 8.294}, "sites": [["Cs", "2a", 0, 0, 0], ["Cs", "4d", 0, 0.5, 0.25], ["Na", "2b", 0, 0, 0.5], ["O", "8i", 0.1497, 0.1497, 0.308], ["O", "8i", 0.2302, 0.2302, 0.4271]], "relaxed_in": "r²SCAN", "starting_structure": "a calculated one from the Alexandria database"}, "values": {"refractive_index_at_long_wavelengths": 1.54, "electronic_permittivity": 2.38, "refractive_index_at_589_nm": 1.58, "refractive_index_at_589_nm_by_polarisation": {"across c": 1.57, "along c": 1.6}, "birefringence_at_long_wavelengths": 0.035, "birefringence_at_589_nm": 0.032, "abbe_number": null, "onset_of_direct_absorption_at_1_per_μm_eV": 2.56, "onset_above_band_gap_eV": 0.04, "onset_of_direct_absorption_at_10_per_μm_eV": 7.13, "direct_absorption_at_589_nm_per_μm": 0, "efficiency_of_an_ideal_solar_cell_0.5_μm_thick_by_direct_absorption_percent": 7.9}, "ground_state": {"method": "r²SCAN", "program": "dft", "energy_above_hull_meV_per_atom": 44, "magnetic_order": "antiferromagnetic"}, "notes_on_the_results": {"notes": ["Every transition is moved up by 1.74 eV, which makes the least direct gap 2.55 eV, as in HSE06. The band gap in HSE06 is 2.52 eV, and without phonons nothing is absorbed between the two.", "The transition across r²SCAN's least direct gap, at the zone-boundary point k = (0.5, 0, 0.5), is forbidden or nearly so: its Kane energy 2|p|²/m is under 0.01 eV. No transition at that point up to 3.0 eV higher has a mean Kane energy of 1 eV.", "The polarisations' onsets lie close together: their spread, from where one reaches 1 per μm to where all do, is 0.02 eV.", "Up to 10 eV, the mean ε₂, smoothed by 0.1 eV, has 5 peaks, of which the lowest in energy and the most prominent are 0.57 at 2.7 eV, 0.27 at 3.2 eV, 0.45 at 4.3 eV and 4.3 at 7.4 eV.", "The mean index rises by 0.1636 from 656 to 486 nm, for an Abbe number of 3.6, which doesn't count, since the crystal absorbs at or near those wavelengths.", "Sunlight (AM1.5G) offers 6.0 mA/cm² above the band gap of 2.52 eV, of which a film 500 nm thick on a mirror, with no reflection at its front, absorbs 3.9. With only the radiative loss of a perfect absorber with that gap, a film's efficiency would be 7.9%. That is as uncertain as the absorption near the edge.", "The shift exceeds the gap that it corrects, so the strength of the absorption near the edge is uncertain. Where that absorption is strong, the index is uncertain too, even at long wavelengths. In a magnet one shift for all transitions is crude, and those within an ion's own shell, which colour many such crystals, are missing.", "The order of its spins splits polarisations that the given structure makes alike, so the spread of the onsets is unsure, and the birefringence may owe something to that order."]}, "run_times": {"this_property": ["HSE06 single point with band energies (12 atoms, 3×3×3 k-mesh, bands at 4 k-points, spin-polarised): 56 s on 16 vCPUs (Intel Xeon).", "r²SCAN single point with independent-particle optics (12 atoms, 192 k-points, 48-point k-mesh for the optics, 91 bands, k·p interpolation between the k-points, spin-polarised): 60 s on 16 vCPUs (Intel Xeon).", "r²SCAN single point with independent-particle optics (12 atoms, 192 k-points, 1 k-point for the optics, 18 empty bands, spin-polarised): 50 s on 16 vCPUs (AMD EPYC).", "Together these used 44 vCPU-minutes."]}}